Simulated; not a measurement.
{"formula": "Sr6PN2F3", "space_group": "C2/m", "property": "phonon spectrum", "method": {"name": "harmonic phonons by finite displacements in r²SCAN", "program": "Our DFT code for the forces and phonopy 4.13 for the interpolation, with our own scripts for the force constants and sums", "known_error": "In our tests of r²SCAN, 11 of 136 crystals with a measured structure had an imaginary mode, and in 7 crystals whose lowest mode was at 20i to 73i cm⁻¹, VASP's lay within 9 cm⁻¹ of it."}, "notes": ["The force constants are from frozen waves at 6 distinct wavevectors, on a superlattice that is at least 13 Å across.", "The LO–TO splitting is from Born charges and ε∞ found by perturbation theory in our DFT code with r²SCAN.", "The optical frequencies at Γ are without the shift of the longitudinal modes.", "The zone's boundary is listed only where a wave doubles the cell.", "The dispersion's lines are in the reciprocal axes of the conventional cell, and run from Γ up to the wave that doubles the primitive cell. A point with * is interpolated, which is least sure for the lowest branches, and can make a real mode imaginary. At ζ = 0 the longitudinal modes have their shift for that direction.", "A negative frequency is an imaginary one.", "Wavevectors q are in the reciprocal axes of the conventional cell. After ≡ comes the shortest equivalent one.", "The remaining notes are on the crystal's structure and ground state.", "The gap in r²SCAN is typically 20 to 30% too narrow, by our tests."], "caution": "Some of these results are doubtful; see the notes after them.", "values": {"has_imaginary_modes": true, "most_imaginary_frequency_cm-1": -83, "most_imaginary_at": "q = (1, 0, 1/2) ≡ (0, 1, 1/2)", "highest_frequency_cm-1": 427, "optical_frequencies_at_gamma_cm-1": [-74, -47, 65, 86, 88, 92, 101, 106, 113, 128, 134, 136, 142, 142, 150, 154, 164, 176, 183, 200, 207, 219, 221, 224, 258, 263, 265, 272, 311, 318, 367, 368, 381], "highest_longitudinal_frequency_at_gamma_cm-1": 426, "frequencies_at_zone_boundary_cm-1": {"q = (1, 0, 1/2) ≡ (0, 1, 1/2)": [-83, 43, 49, 68, 68, 70, 92, 93, 101, 108, 111, 114, 116, 121, 132, 133, 142, 152, 158, 160, 166, 182, 185, 190, 226, 227, 231, 263, 270, 273, 280, 328, 348, 375, 378, 402], "q = (1/2, 1/2, 0)": [-77, 43, 55, 67, 71, 73, 85, 94, 94, 101, 111, 121, 124, 131, 133, 140, 145, 147, 152, 162, 173, 178, 184, 203, 220, 227, 229, 264, 266, 272, 282, 309, 355, 357, 386, 424], "q = (0, 0, 1/2)": [-75, -12, 24, 66, 68, 86, 88, 92, 97, 103, 110, 110, 125, 137, 142, 143, 146, 150, 154, 161, 170, 171, 183, 191, 227, 229, 251, 258, 262, 265, 313, 315, 315, 366, 370, 414], "q = (1/2, 1/2, 1/2)": [-74, -45, 53, 67, 76, 77, 80, 89, 93, 95, 101, 101, 117, 124, 130, 138, 139, 146, 158, 165, 169, 175, 178, 209, 224, 225, 234, 264, 267, 271, 282, 316, 354, 366, 390, 409], "q = (1, 0, 0) ≡ (0, 1, 0)": [-65, -17, 49, 55, 69, 82, 85, 88, 91, 95, 103, 105, 110, 128, 135, 140, 142, 143, 159, 170, 171, 182, 187, 212, 217, 222, 232, 261, 268, 270, 278, 319, 352, 363, 386, 426]}, "dispersion_cm-1": {"(ζ, 0, 0)": {"ζ = 0": [-74, -28, 0, 0, 0, 66, 88, 92, 101, 106, 113, 121, 128, 134, 136, 141, 143, 150, 154, 164, 176, 183, 200, 207, 220, 222, 224, 263, 265, 271, 297, 311, 367, 368, 379, 422], "ζ = 1/2*": [-79, 40, 54, 55, 76, 85, 87, 96, 101, 102, 105, 115, 122, 123, 136, 138, 144, 148, 160, 165, 167, 176, 193, 194, 222, 225, 233, 264, 267, 275, 277, 305, 342, 376, 382, 424], "ζ = 1": [-65, -17, 49, 55, 69, 82, 85, 88, 91, 95, 103, 105, 110, 128, 135, 140, 142, 143, 159, 170, 171, 182, 187, 212, 217, 222, 232, 261, 268, 270, 278, 319, 352, 363, 386, 426]}, "(0, ζ, 0)": {"ζ = 0": [-47, -40, 0, 0, 0, 65, 86, 88, 92, 101, 110, 126, 128, 134, 136, 141, 143, 150, 154, 164, 176, 183, 200, 207, 219, 221, 224, 258, 265, 272, 296, 318, 367, 368, 381, 421], "ζ = 1/2*": [-54, -41, 25, 38, 60, 63, 85, 96, 97, 102, 105, 113, 122, 131, 134, 136, 138, 149, 157, 167, 168, 188, 198, 207, 218, 220, 228, 259, 267, 278, 283, 314, 365, 366, 381, 424], "ζ = 1": [-65, -17, 49, 55, 69, 82, 85, 88, 91, 95, 103, 105, 110, 128, 135, 140, 142, 143, 159, 170, 171, 182, 187, 212, 217, 222, 232, 261, 268, 270, 278, 319, 352, 363, 386, 426]}, "(0, 0, ζ)": {"ζ = 0": [-74, 0, 0, 0, 33, 66, 88, 92, 101, 101, 106, 113, 133, 134, 136, 141, 143, 151, 154, 164, 176, 183, 200, 207, 220, 224, 250, 262, 263, 265, 309, 311, 318, 367, 368, 412], "ζ = 1/4*": [-75, 10, 17, 48, 52, 78, 89, 91, 98, 99, 103, 115, 119, 138, 143, 143, 147, 151, 157, 161, 172, 182, 187, 197, 225, 226, 251, 260, 263, 265, 312, 312, 317, 367, 369, 413], "ζ = 3/8*": [-75, -7, 22, 60, 65, 88, 88, 93, 94, 101, 103, 114, 122, 138, 142, 147, 147, 151, 152, 164, 170, 175, 182, 194, 226, 228, 251, 259, 262, 265, 313, 314, 316, 366, 370, 414], "ζ = 1/2": [-75, -12, 24, 66, 68, 86, 88, 92, 97, 103, 110, 110, 125, 137, 142, 143, 146, 150, 154, 161, 170, 171, 183, 191, 227, 229, 251, 258, 262, 265, 313, 315, 315, 366, 370, 414]}}, "density_of_states": {"bin_width_cm-1": 25, "percent_of_modes": [1, 3, 7, 11, 11, 12, 10, 7, 4, 5, 8, 4, 3, 2, 3, 3, 2, 0], "percent_imaginary": 3.9}, "mean_frequency_cm-1": null, "zero_point_energy_meV_per_atom": null, "vibrational_entropy_J_per_K_mol_atoms": null, "isochoric_heat_capacity_J_per_K_mol_atoms": null}, "structure": {"cell": {"a": 6.83, "b": 12.098, "c": 6.581, "beta": 106.78}, "sites": [["Sr", "4i", 0.3114, 0, 0.7759], ["Sr", "8j", 0.2442, 0.1848, 0.2261], ["P", "2a", 0, 0, 0], ["N", "4g", 0, 0.3345, 0], ["F", "2d", 0, 0.5, 0.5], ["F", "4h", 0, 0.1994, 0.5]], "relaxed_in": "r²SCAN", "starting_structure": "a calculated one from the Alexandria database"}, "ground_state": {"method": "r²SCAN", "program": "our DFT code", "energy_above_hull_meV_per_atom": 91, "magnetic_order": "none"}, "notes_on_the_results": {"notes": ["There are imaginary modes at 6 of the 6 wavevectors that were calculated. The lowest calculated mode is 83i cm⁻¹ at q = (1, 0, 1/2) ≡ (0, 1, 1/2). It has 77% of its kinetic energy on F and 22% on Sr, and moves the atoms mostly along b. F moves furthest. So the crystal would distort at 0 K, unless zero-point motion prevents it. Heat can make such a structure stable, which harmonic phonons can't show.", "The sums over the modes don't count as values, since they need every mode to be real. With every imaginary mode, which is 3.9% of all, taken as a real one of the same size, the sums over the zone give a mean frequency of 178 cm⁻¹, a zero-point energy of 33.1 meV per atom, and at 298 K an entropy of 34.2 and a heat capacity of 23.1 J/(K·mol of atoms). The lowest gap in the spectrum runs from 251 to 258 cm⁻¹."]}, "run_times": {"this_property": ["Our DFT code, r²SCAN single point (12 atoms, 128 k-points): 29 s on 4 vCPUs (Intel Xeon).", "Our DFT code, r²SCAN single point, 99 runs: from 8 s (12 atoms, 128 k-points) to 64 s (24 atoms, 64 k-points) on 16 vCPUs, summing to 40 min.", "Our DFT code, r²SCAN DFPT permittivity and Born charges with their ground state (12 atoms, 4×4×4 k-mesh, further k-points of its own for the field's response): 26 s on 16 vCPUs (Intel Xeon).", "phonopy, phonon spectrum and thermal properties from given force constants (12 atoms): 13 s on 4 vCPUs (Intel Xeon).", "phonopy, phonon density of states from given force constants (12 atoms): 5 s on 4 vCPUs (Intel Xeon).", "phonopy, phonon dispersion from given force constants (12 atoms): 1 s on 4 vCPUs (Intel Xeon).", "Together these used 11 vCPU-hours."]}}